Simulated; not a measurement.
{"step": "AlH2(CH3CH(CH3)O)* → AlH2* + CH3CH(CH3)O*", "face": "γ-TiAl(110)", "about": "Part of a network of reactions for the thermal atomic layer deposition of TiAl on itself. The slab was cut from the crystal at rev-vdW-DF2's lattice (a = 2.808, c = 4.064 Å), and is 8.4 Å thick, with its lowest 57% of atoms held and Al outermost. Its indices are those of the usual four-atom cell, whose a is √2 times that one. In rev-vdW-DF2 it had the lowest surface energy, by only 1 to 3%, of 8 endings of 5 low-index faces that aren't polar, each in its smallest cell, at chemical potentials midway between those of the film's equilibria with its two neighbouring solids. In rev-vdW-DF2's tests of this slab with Cl, CO and an adatom, a finer k-mesh than the energies' moved an energy of adsorption by up to 0.02 eV (1.3%), a wider cell (where the site was the same) by 0.02 eV (1.4%), and more held layers by 0.09 eV (6.0%), where the percentages are of those energies' mean size. The film is taken to be this form of the crystal, though it may grow in another, or be amorphous. The clean slab has no moment in rev-vdW-DF2, but r²SCAN+rVV10 has a magnetic state that is 5 meV an atom lower, which isn't used.", "method": "Plane-wave PAW DFT in our DFT code. rev-vdW-DF2 made the structures and vibrations, from starts that learned potentials proposed, and r²SCAN+rVV10, optB88-vdW and RPBE are single points on those structures. optB88-vdW is close kin to rev-vdW-DF2, so their agreement shows little, and RPBE has no dispersion, so it binds large fragments too weakly. A star marks what is adsorbed. Each fragment is alone in its cell on a clean face, where a film that grows is crowded and rough. Energies are electronic, with no zero-point energy unless they say so. The slab is Al48Ti36, with its lowest 48 atoms held, in a cell of 1.37 nm² by 27.5 Å, with a dipole correction. Its k-mesh is 2×2 shifted for structures and 3×3 for energies, which are extrapolated from a Gaussian smearing of 0.2 eV. Each energy had a search for lower electronic states. rev-vdW-DF2's also tested for a magnet, and the other methods have spin only where it found one. Wavenumbers are with the slab held still, so by the reduced mass the stretch of a bond to one of its atoms is too low, by up to about half where that atom is much the lighter. Reactants and products are each at their lowest found, and apart, from runs that aren't among those timed here. Free molecules and solids were relaxed in rev-vdW-DF2 too, in cells and meshes of their own, and each method has one cutoff for them and the slab. Atoms count as bonded within 1.22 times the sum of their covalent radii plus 0.1 Å, and hollows of different stacking aren't told apart.", "search": "The learned potential PET-MAD began 18 scans and 40 guesses with the bonds half made, and refined the lowest, which it also tried at 24 other places. Another learned potential climbed from 32 copies of the lowest tops. DFT tried 3 of the lowest paths, and a lower one may exist. Moves between sites and conformers are taken to be faster than the step. One calculator jumped between all these structures, which is the likely cause of any warning on its trajectory's energy.", "known_errors": ["Against 15 barriers of small molecules on Ru, Rh, Ir and NiAl, derived from measurements (three are those of functionals that match molecular beams, one of them RPBE), the mean absolute error was 0.41 eV (46% of the mean size) in rev-vdW-DF2, 0.50 (55%) in r²SCAN+rVV10, 0.35 (39%) in optB88-vdW and 0.16 (18%) in RPBE. On average rev-vdW-DF2 put the 7 from the gas 0.56 eV (77%) too low, the 5 splittings on the surface 0.29 eV (31%) too low and the 3 recombinations 0.28 eV (22%) too high. In rev-vdW-DF2, 29 differences between them of over 0.2 eV (0.87 on average) were 58% off, and 86% had the right sign. So rev-vdW-DF2 missed our pass mark (0.2 eV and 25%, with differences under 50% off and 85% right in sign). RPBE met it. Trends between faces are barely tested. No measured case had a halogen, a precursor or a large ligand, or was on Mo or a silicide.", "In all 26 whole reactions that were checked against tabulated enthalpies (of metal halides, carbonyls and RuO₄), all four methods put the way from the gaseous precursor to the film too far uphill, by a mean 1.6 to 1.9 eV a molecule (47% to 57% of the mean size). Their spread doesn't show this error, and how it's shared among the steps is unknown.", "A random 162 steps were searched again on PET-MAD alone, about three times as hard and from another seed. In rev-vdW-DF2 its top was over 0.1 eV lower (about 14% of a typical barrier) in 24, and that much higher in 11. Only 10 of the lower ones were converged saddles that lead to the products, and those were at most 0.5 eV lower.", "As a test of the program alone, VASP made r²SCAN+rVV10 single points on the same structures for 1099 steps of smaller fragments without spin. Its barriers differed from our DFT code's by a mean 0.004 eV (0.6% of their mean size), and by at most 0.03."], "outcome": "The top is a saddle that was converged on DFT's forces, with a negative curvature along its mode. DFT relaxations from its two sides gave the structures before and after it. Those could stop at 0.05 eV/Å, so either may be a shelf and no true minimum.", "top_above_the_reactants_eV": {"rev-vdW-DF2": 0.52, "r²SCAN+rVV10": 0.61, "optB88-vdW": 0.55, "RPBE": 0.67, "range": "0.15 eV, 26% of their mean size (0.09 eV without RPBE)"}, "top_above_the_free_molecule_eV": {"rev-vdW-DF2": -1.85, "r²SCAN+rVV10": -2.06, "optB88-vdW": -1.84, "RPBE": -0.94, "range": "1.12 eV, 67% of their mean size (0.22 eV without RPBE)", "signs": "agree"}, "reaction_energy_eV": {"rev-vdW-DF2": 0.31, "r²SCAN+rVV10": 0.36, "optB88-vdW": 0.34, "RPBE": 0.4, "range": "0.09 eV, 26% of their mean size (0.05 eV without RPBE)", "signs": "agree"}, "rates": {"about": "By transition-state theory, at kT/h over the highest in free energy of the top and the two sides, with no tunnelling, diffusion or count of equivalent paths. Where two fragments meet, a constant is per site, and is to be multiplied by both coverages. The adsorbate's atoms vibrate harmonically on a rigid slab, with imaginary modes and those under 50 cm⁻¹ raised to that, which understates the entropy of what is loosely bound.", "°C": [200, 300, 400], "forward": {"rev-vdW-DF2_zero_point_change_to_the_top_eV": -0.04, "rev-vdW-DF2_prefactor_over_the_top_at_300_°C_per_s": "2.4e+12", "log10_rate_constant_per_s": {"rev-vdW-DF2": [7.3, 8.2, 8.9], "r²SCAN+rVV10": [6.3, 7.4, 8.2], "optB88-vdW": [6.9, 7.9, 8.6], "RPBE": [5.6, 6.9, 7.7], "range": [1.7, 1.3, 1.2], "range_without_RPBE": [1.0, 0.8, 0.7]}}, "backward": {"rev-vdW-DF2_zero_point_change_to_the_top_eV": -0.01, "rev-vdW-DF2_prefactor_over_the_top_at_300_°C_per_s": "1.8e+12", "log10_rate_constant_per_s": {"rev-vdW-DF2": [10.1, 10.5, 10.7], "r²SCAN+rVV10": [9.6, 10.1, 10.4], "optB88-vdW": [10.0, 10.4, 10.7], "RPBE": [9.4, 9.9, 10.3], "range": [0.7, 0.6, 0.4], "range_without_RPBE": [0.5, 0.4, 0.3]}}, "from_the_gas": {"about": "Of an ideal gas that is trapped at every collision, and then either leaves or takes this step, on 15 sites a nm².", "collisions_per_site_and_s_at_10_Pa": [8600.0, 7800.0, 7200.0], "log10_chance_per_collision": {"rev-vdW-DF2": [0.0, 0.0, 0.0], "r²SCAN+rVV10": [0.0, 0.0, 0.0], "optB88-vdW": [0.0, 0.0, 0.0], "RPBE": [0.0, 0.0, 0.0], "range": [0.0, 0.0, 0.0], "range_without_RPBE": [0.0, 0.0, 0.0]}}}, "in_rev-vdW-DF2": {"apart": {"AlH2(CH3CH(CH3)O)*": "Al to 4 Al and 1 Ti; O to 1 Al; H to 1 Al", "AlH2*": "Al to 4 Al and 1 Ti; H to 1 Al", "CH3CH(CH3)O*": "O to 2 Al"}, "along_the_path": {"before": {"eV_against_the_top_on_the_structures_mesh": -0.51, "parting_Al1–O12_Å": 1.86, "bonded": "Al to 4 Al and 1 Ti; O to 1 Al; H to 1 Al"}, "top": {"eV_against_the_top_on_the_structures_mesh": 0.0, "parting_Al1–O12_Å": 2.24, "bonded": "Al to 4 Al and 1 Ti; O to 2 Al; H to 1 Al"}, "after": {"eV_against_the_top_on_the_structures_mesh": -0.07, "parting_Al1–O12_Å": 2.83, "bonded": "Al to 3 Al and 1 Ti; O to 2 Al; H to 1 Al"}}, "at_the_top": {"bonds_to_the_slab_Å": {"Al1–Al(s)": [2.67, 2.83, 2.92, 3.02], "Al1–Ti(s)": [2.69], "O12–Al(s)": [1.98, 2.02], "H13–Al(s)": [1.7]}, "own_bonds_Å": {"C2–C6": 1.52, "C6–C8": 1.52, "Al1–O12": 2.24, "C6–O12": 1.49, "Al1–H13": 1.89, "Al1–H14": 1.6}, "bader_charge_e": -1.44, "bader_charges_e": {"Al1": 1.14, "C2": 0.02, "C6": 0.39, "C8": 0.02, "O12": -1.49}, "work_function_eV": {"clean": 4.29, "with_it": 4.03}, "d_band_centre_of_the_bonded_atoms_when_clean_eV": 1.13, "largest_move_of_a_slab_atom_Å": 0.23, "wavenumbers_cm-1": "38i 58 71 121 145 166 181 202 232 254 277 379 394 465 483 503 651 736 879 907 913 921 1074 1135 1156 1304 1327 1354 1367 1426 1427 1430 1442 1451 1821 2894 2930 2932 2999 3000 3015 3024", "structure_Å": "Al1 0.00 0.00 1.34; C2 -3.01 -1.39 3.37; H3 -1.99 -1.52 3.75; H4 -3.26 -2.24 2.71; H5 -3.71 -1.41 4.22; C6 -3.15 -0.07 2.63; H7 -4.16 0.02 2.20; C8 -2.83 1.14 3.48; H9 -2.94 2.07 2.90; H10 -3.52 1.20 4.33; H11 -1.80 1.09 3.88; O12 -2.24 -0.08 1.45; H13 1.39 1.21 1.76; H14 0.10 -0.59 2.82; Ti(s) -0.12 -0.12 -1.35; Al(s) 1.95 -1.53 -0.04; Al(s) -2.26 -1.51 0.02; Al(s) 2.01 1.33 0.18; Al(s) -2.27 1.30 0.03"}}, "notes": ["No barrier was sought between the gas and its adsorbed state."], "run_times": ["a search for a fragment's poses with the learned potential PET-MAD (98 atoms): 981 s on 16 vCPUs (AMD EPYC).", "a search for a step's saddles with the learned potential PET-MAD (98 atoms): 1,271 s on 16 vCPUs (AMD EPYC).", "rev-vdW-DF2 search for a saddle and its ends in our DFT code, with the learned potential PET-MAD choosing the steps (98 atoms): 3,276 s on 16 vCPUs (Intel Xeon).", "rev-vdW-DF2 relaxation of a slab in our DFT code (84 atoms): 24 s on 16 vCPUs (AMD EPYC).", "rev-vdW-DF2 single point on a slab in our DFT code, with a search for lower electronic states, 3 runs (84 to 98 atoms): 22 to 356 s each on 16 vCPUs (AMD EPYC).", "r²SCAN+rVV10 single point on a slab in our DFT code, with a search for lower electronic states, 2 runs (84 to 98 atoms): 122 to 177 s each on 16 vCPUs (AMD EPYC).", "optB88-vdW single point on a slab in our DFT code, with a search for lower electronic states, 2 runs (84 to 98 atoms): 37 to 183 s each on 16 vCPUs (AMD EPYC, Intel Xeon).", "RPBE single point on a slab in our DFT code, with a search for lower electronic states, 2 runs (84 to 98 atoms): 27 to 67 s each on 16 vCPUs (AMD EPYC, Intel Xeon).", "searches for saddles and their ends with a learned potential, and not DFT (98 atoms): 24 s on one shared H100.", "rev-vdW-DF2 force constants of an adsorbate by finite differences in our DFT code, 3 runs (98 atoms): 313 to 1,671 s each on 16 vCPUs (AMD EPYC, Intel Xeon)."]}